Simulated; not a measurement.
{"formula": "CaCl2", "space_group": "Pnnm", "property": "relaxed structure and ground state", "method": {"name": "optB88-vdW", "program": "VASP 6.6.1", "in_general": "The crystal is relaxed with density functional theory in VASP, a plane-wave PAW code, using optB88-vdW, a nonlocal van der Waals functional, with spin. DFT starts from a learned potential's guess (PET-MAD or PET-OMat) where that lies near the starting structure, and from the starting structure too where the guess goes far. A few collinear magnetic orders are tried wherever a moment survives, and the relaxation keeps the starting symmetry unless such an order lowers it. All this is at 0 K, for perfectly ordered crystals, without zero-point energy, spin–orbit coupling or a Hubbard U. VASP gives the energies, forces and stresses, and our own optimiser moves the atoms and the cell, with the stress corrected for the finite cutoff."}, "values": {"volume_Å3_per_atom": 27.47, "density_g_per_cm3": 2.24, "formation_energy_eV_per_atom": -2.714, "band_gap_eV": 5.41, "least_direct_gap_eV": 5.41, "magnetic_order": "none"}, "structure": {"cell": {"a": 6.167, "b": 6.478, "c": 4.126}, "sites": [["Ca", "2a", 0, 0, 0], ["Cl", "4g", 0.261, 0.3416, 0]], "relaxed_in": "optB88-vdW", "starting_structure": "a measured one from the Crystallography Open Database", "before_relaxation": {"space_group": "Pnnm", "cell": {"a": 6.24, "b": 6.43, "c": 4.2}, "sites": [["Ca", "2a", 0, 0, 0], ["Cl", "4g", 0.275, 0.325, 0]]}}, "measured": ["Measured at an unlisted temperature: a = 6.240 Å, b = 6.430 Å and c = 4.200 Å (Zeitschrift für Kristallographie 90, 374, 1935; COD 1011280). Cells that old were often given in kX units, and so may be 0.2% too short. The relaxed volume is 2.2% smaller. In the measured cell, the relaxed fractional coordinates put every atom within 0.14 Å of its measured place."], "notes_on_the_results": {"notes": ["Relaxed CaCl₂: space group Pnnm, 6 atoms in the primitive cell, 27.47 Å³ per atom, 2.24 g/cm³", "Neighbours: Ca has 6 Cl at 2.74 Å [CaCl₆ octahedron, angles 82 to 98°]. Cl has 3 Ca at 2.74 Å.", "Formation energy: −2.714 eV per atom, from fcc Ca (space group Fm-3m) and Cl₂ molecules.", "Magnetism: no moments survive from a start with parallel spins.", "Band gap (optB88-vdW): 5.41 eV, direct, at Γ."]}, "run_times": {"this_calculation": ["VASP, optB88-vdW single point, 2 runs (6 atoms): 25 s (24 k-points, spin-polarised, light settings) and 41 s (128 k-points) on 16 vCPUs (AMD EPYC).", "The learned potential PET-OMat, finite-difference Hessian to precondition DFT's relaxation (6 atoms): 11 s on 4 vCPUs (AMD EPYC).", "VASP, optB88-vdW relaxation (6 atoms, 24 k-points, 5 steps): 1.7 min on 16 vCPUs (Intel Xeon).", "VASP, optB88-vdW single point with band energies (6 atoms, 54 k-points, bands at 98 k-points): 31 s on 16 vCPUs (AMD EPYC).", "Together these used 53 vCPU-minutes."]}}